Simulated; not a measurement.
{"formula": "Ti8ON4", "space_group": "P-4m2", "property": "plasma frequency and Fermi velocity", "method": {"name": "r²SCAN", "program": "The DFT code and BoltzTraP2 26.3.1", "known_error": "In our tests on 28 metals, its plasma frequencies missed the measured ones by 13% in the median and were mostly too high, most of all in the magnets Fe and FeSn, at 1.7 and 2.6 times the measured."}, "notes": ["BoltzTraP2 interpolated the bands from 140 irreducible k-points. The sums over the Fermi surface are at 300 K, without spin–orbit coupling. The plasma frequency is Drude's, unscreened. All electrons are taken to have one mean free path λ, which isn't calculated. Correlations that make electrons heavier are left out."], "values": {"plasma_frequency_eV": 2.82, "rms_fermi_velocity_1e5_m_per_s": 2.41, "resistivity_times_mean_free_path_1e-16_ohm_m2": 17.1, "lowest_plasma_frequency_eV": 2.77, "highest_plasma_frequency_eV": 2.91, "resistivity_times_mean_free_path_along_best_axis_1e-16_ohm_m2": 16.6, "resistivity_times_mean_free_path_along_worst_axis_1e-16_ohm_m2": 18.2}, "structure": {"cell": {"a": 4.19, "c": 8.52}, "sites": [["Ti", "2e", 0, 0, 0.2495], ["Ti", "2f", 0.5, 0.5, 0.2566], ["Ti", "2g", 0, 0.5, 0.0122], ["Ti", "2g", 0, 0.5, 0.484], ["O", "1a", 0, 0, 0], ["N", "1c", 0.5, 0.5, 0.5], ["N", "1d", 0, 0, 0.5], ["N", "2g", 0, 0.5, 0.2497]], "relaxed_in": "r²SCAN", "starting_structure": "a calculated one, made by putting other elements into a structure from the Materials Project or the Crystallography Open Database and relaxing it with the learned potential PET-OMat"}, "ground_state": {"method": "r²SCAN", "program": "dft", "energy_above_hull_meV_per_atom": 53, "magnetic_order": "none"}, "notes_on_the_results": {"notes": ["The plasma frequency is 2.77 eV in the ab plane and 2.91 along c, with a root mean square of 2.82.", "The resistivity times λ is 16.6 × 10⁻¹⁶ Ω m² in the ab plane and 18.2 along c, with a harmonic mean of 17.1."]}, "run_times": {"this_property": ["r²SCAN single point with band energies (13 atoms, 294 k-points, bands at 60 k-points): 21 s on 4 vCPUs (AMD EPYC).", "r²SCAN single point with band energies, 2 runs (13 atoms, 294 k-points): 10 s (bands at 140 k-points) and 19 s (bands at 320 k-points) on 16 vCPUs (AMD EPYC).", "BoltzTraP2, band interpolation and Boltzmann transport, 2 runs (13 atoms, 6 bands): 4 s (60 irreducible k-points) and 4 s (140 irreducible k-points) on 4 vCPUs (AMD EPYC).", "Together these used 9.7 vCPU-minutes."]}}